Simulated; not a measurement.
{"formula": "CrFe2Pt", "space_group": "P4/mmm", "property": "magnetocrystalline anisotropy and orbital moments", "method": {"name": "r²SCAN with spin–orbit coupling, in the projected form, by second variation, summed by tetrahedra, without the spins' canting", "program": "dft", "known_error": "On 20 ferromagnetic metals in our tests, given their measured structures and orders, it had the measured easy direction for 16 and the anisotropy constant within a factor of two for 10, but another order can reverse its sign. r²SCAN has no unique form for spins that can tilt. On 60 random magnets with small cells, in the DFT code but with smearing, older PAW data and coarser k-meshes, the spin–orbit part in its multicollinear form, which we trust less, differed from the projected form's by a median of 21%, and had the other sign for 6."}, "notes": ["In the calculated order, spins are parallel out to 2.62 Å, and opposed in all of the Cr–Fe pairs at 2.66 Å and in none of the Cr–Cr pairs at 3.71 Å. The real crystal's pattern can be another.", "The anisotropy field is 2K/M, the magnetic hardness is √(K/μ₀M²), and the bound on the energy product is for a coercivity as large as that field.", "With so heavy an element, second variation can be a third off a self-consistent result.", "The anisotropy is for 0 K, and includes the dipolar energy. We haven't tested the orbital moments against measurements.", "The remaining notes are on the crystal's structure and ground state.", "r²SCAN puts the magnetic metals Cr, Fe and Co too low in energy beside many of their compounds, so one that has been made can seem unstable, most of all where that element is among its competing phases.", "r²SCAN can give a metal moments that are too large, or that the real one lacks, and can choose the wrong order."], "values": {"anisotropy_constant_MJ_per_m3": 11.1, "anisotropy_energy_meV_per_magnetic_atom": 1.2, "easy_axis": "c", "direction_is_clear_of_the_k_point_error": true, "anisotropy_field_T": 65, "magnetic_hardness_parameter": 8.7, "bound_on_the_energy_product_kJ_per_m3": 37, "spin_magnetisation_T": 0.43, "orbital_moments_μB": {"spins along c": {"Cr": 0.025, "Fe": 0.06, "Pt": 0.051}, "spins along a": {"Cr": 0.004, "Fe": 0.064, "Pt": 0.038}}}, "structure": {"cell": {"a": 3.711, "c": 3.824}, "sites": [["Cr", "1a", 0, 0, 0], ["Fe", "2e", 0, 0.5, 0.5], ["Pt", "1c", 0.5, 0.5, 0]], "relaxed_in": "r²SCAN", "starting_structure": "a calculated one from the Alexandria database"}, "ground_state": {"method": "r²SCAN", "program": "dft", "energy_above_hull_meV_per_atom": 28, "magnetic_order": "ferrimagnetic"}, "notes_on_the_results": {"notes": ["Spin–orbit coupling is added to the collinear state by second variation. In r²SCAN the spin moments within atomic spheres are Cr −3.21, Fe 2.80, Pt 0.09 μB. The magnetic atoms are taken to be those of Cr and Fe.", "The easy axis is c. Spins at right angles to it, along a, cost 1.22 meV per magnetic atom more, so K = 11.10 MJ/m³, to within about 0.26 from the k-points and how they are summed.", "In meV per magnetic atom, the energy along a less that along c is made of +1.32 from spin–orbit coupling in second variation with smearing, −0.03 from removing the smearing and −0.08 from the dipolar fields between the atoms (without a sample's shape). Half the change in each element's spin–orbit energy is Cr −0.03, Fe +0.07, Pt +1.19. That splits what two elements cause together equally between them, and would add up to the first part if second order were exact.", "Orbital moments are means over a site's atoms, projected on orthogonalised (Löwdin) atomic orbitals, in second variation, and positive where parallel to the atom's spin.", "The dipolar part is summed over the spin density of the run without spin–orbit coupling. It leaves out each atom's field on itself, taking an atom to be all the points that lie nearest to it.", "In its projected form, r²SCAN sees the spin density only along the direction that is being tested, so a tilt of the spins away from that direction has no exchange field. Symmetry lets the spins cant when they lie along some of these directions. The projected form leaves out the energy of that canting, which can exceed the whole anisotropy, and reverse its sign.", "The finest k-mesh has 5,488 points. The directions' energies are summed on it by tetrahedra, which have no smearing but converge more slowly with the k-mesh. The density, the spin and orbital moments and the elements' shares have a Gaussian smearing of 0.1 eV. The PAW data and the cutoff, of 627 eV, are the defaults of the DFT code."]}, "run_times": {"this_property": ["r²SCAN single point (4 atoms, 686 k-points, spin-polarised): 11 s on 4 vCPUs (Intel Xeon).", "NumPy and SciPy, dipolar sum over the spin density: 2 s on 4 vCPUs (Intel Xeon).", "r²SCAN single point with force-theorem magnetic anisotropy, continued from the converged state (4 atoms, 686 k-points, 5,488-point k-mesh for the non-self-consistent bands, spin-polarised): 89 s on 4 vCPUs (Intel Xeon).", "Together these used 6.8 vCPU-minutes."]}}